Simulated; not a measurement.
{"formula": "CaZnO2", "space_group": "Pna2_1", "property": "point defect", "of": {"defect": "La on Ca's site"}, "method": {"name": "HSE06 supercell at one k-point, with the atoms held where r²SCAN left them after a search in PBEsol, and corrected for its size", "program": "VASP 6.6.1, with our DFT code for the band gap and the permittivities, and pydefect 0.10.1 for the correction"}, "notes": ["Charges from +1 to −1 were calculated, in a supercell of 64 atoms whose images lie 10.3 Å apart. There, at one mean-value k-point, away from Γ, VASP relaxed ten defect structures with PBEsol, and then, with r²SCAN, the best at each charge that the defect held. A relaxation stops, often at its first step in the second functional, once it is predicted to gain under 4 meV more in the first or 8 meV in the second, and that gain is counted. One that runs out of steps may have up to 50 meV left. The size correction (after Kumagai and Oba) uses a static permittivity of 7.2 to 11.1 by axis.", "Only the nearest neighbours are listed, so longer bonds may be left out.", "The remaining notes are on the crystal's structure and ground state.", "The gap in r²SCAN is typically 20 to 30% too narrow, by our tests."], "caution": "Some of these results are doubtful; see the notes after them.", "values": {"host_band_gap_eV": 3.84, "stable_charges": [1, 0], "transition_levels": [{"charges": "+1/0", "above_valence_band_eV": 3.77, "below_conduction_band_eV": 0.07, "kind": "shallow donor"}]}, "structure": {"cell": {"a": 6.136, "b": 7.158, "c": 5.151}, "sites": [["Ca", "4a", 0.1047, 0.1218, 0], ["Zn", "4a", 0.0729, 0.6293, 0.019], ["O", "4a", 0.047, 0.6073, 0.4016], ["O", "4a", 0.1031, 0.1405, 0.4508]], "relaxed_in": "r²SCAN", "starting_structure": "a calculated one from the Alexandria database"}, "ground_state": {"method": "r²SCAN", "program": "our DFT code", "energy_above_hull_meV_per_atom": 91, "magnetic_order": "none"}, "notes_on_the_results": {"notes": ["VASP then ran HSE06 on two of the defect's structures and on the perfect cell, with the atoms held. Those are the states that were stable in r²SCAN or might become so, with any other spin that lay lowest in PBEsol but that neither of the two could hold, and the hybrid hasn't tested any other charge. The valence-band top is the perfect cell's highest level, moved by r²SCAN's step from its k-point to the true top, and the gap of 3.8 eV is HSE06's by our DFT code.", "As the Fermi level rises through the gap, the defect's charge goes from +1 to 0. (+1/0) is shallow: no deeper state of its electron was found, and a hydrogen-like model with a calculated band mass of 0.38 free-electron masses binds it by roughly 0.069 eV. No negative state was found to be stable in the gap.", "Counting from the valence-band top, the study from r²SCAN's energies, in the same gap, has (+1/0) shallow, about 0.069 eV from the conduction-band bottom by a hydrogen-like model.", "At a charge of +1, it has 5 O at 2.26 to 2.72 Å, where Ca had 5 O at 2.20 to 2.83 Å.", "In HSE06 some of the charge is in a band at a charge of 0, so that state is left out.", "Where La has a partly filled d or f shell, its levels are less sure, since its structures and spins come from semilocal functionals, and a hybrid too can misplace such a shell. At a charge of −1 the extra electrons spread widely from each of the search's usual starting structures that settled in PBEsol, whose conduction band lies too low. So four distorted starting structures were relaxed again at a k-point where that band lies 0.73 eV higher. None gave a settled structure with those electrons localised in the gap. A DX centre isn't ruled out.", "These further numbers aren't settled. A state at a charge of 0 isn't counted, since some of the charge is in a band. If it is counted, then by HSE06's own states, at +1 and 0, (+1/0) lies 0.32 eV inside the conduction band. The energy of so spread an electron depends on the cell. At its one k-point, the perfect crystal's lowest empty level lies 0.74 eV above the conduction-band bottom, and the electron gains up to 0.14 eV by exchange with itself.", "A shallow level's depth isn't the hybrid's own, since the model takes its mass and permittivity from the study in r²SCAN. HSE06 often makes so wide a gap too narrow, by a few tenths of an eV or, in the widest, by over 2 eV, so levels may lie further from one edge or both than is given, and one just inside the true gap may be missed.", "The remaining notes are on the crystal's structure and ground state.", "Another structure of this formula, one built by analogy with a form of SrZnO₂, in space group Pnma, lies 57 meV per atom below the crystal."], "on_the_method": {"known_error": "Twenty donors' levels were 0.13 eV from measured ones on average, but the eight deeper than 0.1 eV were 0.3 off and the worst 1.2."}}, "run_times": {"this_property": ["Our DFT code, r²SCAN single point (16 atoms, 48 k-points): 12 s on 4 vCPUs (AMD EPYC).", "Our DFT code, HSE06 single point with band energies (16 atoms, 54 k-points, bands at 1 k-point): 81 s on 16 vCPUs (AMD EPYC).", "Our DFT code, r²SCAN single point with band energies (16 atoms, 96 k-points, bands at 4 k-points): 17 s on 4 vCPUs (AMD EPYC).", "Our DFT code, r²SCAN DFPT Γ-point phonons, permittivity and Born charges with their ground state (16 atoms, 72 k-points, further k-points of its own for the field's response): 51 s on 16 vCPUs (AMD EPYC).", "pydefect, finite-size charge corrections, 10 runs: 2 s each on 4 vCPUs, summing to 20 s.", "Its runs, timed or not, include those on the perfect crystal, and the semilocal search for the defect's structures."]}}